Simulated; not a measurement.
{"formula": "Na3Sc3RhO8", "space_group": "R-3m", "property": "a calculation that gave no result", "of": {"calculation": "magnetocrystalline anisotropy", "settings": {"functional": "r2SCAN", "self-consistent": false}}, "method": {"name": "magnetocrystalline anisotropy, for the crystal as relaxed in r²SCAN", "program": "dft"}, "notes": ["The remaining notes are on the crystal's structure and ground state.", "r²SCAN can choose the wrong magnetic order, or give one to a crystal that really has none."], "caution": "The crystal's structure or ground state is in some doubt; see the notes after the results.", "structure": {"cell": {"a": 6.235, "c": 16.273}, "sites": [["Na", "9d", 0.5, 0, 0.5], ["Sc", "9e", 0.5, 0, 0], ["Rh", "3a", 0, 0, 0], ["O", "6c", 0, 0, 0.2664], ["O", "18h", 0.1598, 0.8402, 0.066]], "relaxed_in": "r²SCAN", "starting_structure": "a calculated one from the Alexandria database"}, "ground_state": {"method": "r²SCAN", "program": "dft", "energy_above_hull_meV_per_atom": 29, "magnetic_order": "antiferromagnetic", "kind_of_order_is_decided_in_this_method": false}, "notes_on_the_results": {"notes": ["The anisotropy is not settled, since second variation couldn't be solved, and self-consistent runs alone aren't made for an order of so low a symmetry. The finest k-mesh has 64 points, with a smearing of 0.05 eV.", "The remaining notes are on the crystal's structure and ground state.", "The magnetic order is undecided, since the lowest states are too close to rank with confidence.", "In its magnetic order, a distortion strains the crystal by up to 0.6% and shifts atoms by up to 0.03 Å, which is averaged out in the structure that is given.", "Without a U, the gap in r²SCAN of a compound with moments on an open d shell can be several times too narrow.", "The ground state leaves out spin–orbit coupling, which is strong on Rh, and can change or remove the moments, and with them the order and any gap."]}, "run_times": {"this_calculation": ["r²SCAN single point with force-theorem magnetic anisotropy, stopped by an error (30 atoms, 64 k-points, spin-polarised): 89 s on 16 vCPUs (Intel Xeon).", "r²SCAN single point (30 atoms, 64 k-points, spin-polarised): 25 s on 16 vCPUs (Intel Xeon).", "pymatgen, Ewald sums of magnetic dipoles: 2 s on 4 vCPUs (AMD EPYC).", "Together these used 31 vCPU-minutes."]}}